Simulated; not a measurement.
{"formula": "Gd2Ge2O7", "space_group": "P1", "property": "band gap", "method": {"name": "HSE06, without phonons or spin–orbit coupling", "program": "dft"}, "notes": ["HSE06 with spin–orbit coupling isn't set up here for magnets.", "Coordinates of k are in the reciprocal axes of the conventional cell.", "The remaining notes are on the crystal's structure and ground state.", "A real form can lie above another if it is made at high pressure or temperature. DFT can also misrank two forms, as r²SCAN puts rutile above anatase, and hcp Co above bcc.", "r²SCAN can choose the wrong magnetic order, or give one to a crystal that really has none."], "caution": "The crystal's structure or ground state is in some doubt; see the notes after the results.", "values": {"band_gap_eV": 5.21, "gap_type": "direct", "valence_top_at": "Γ", "conduction_bottom_at": "Γ", "least_direct_gap_eV": 5.21, "band_gap_with_spin_orbit_eV": null}, "structure": {"cell": {"a": 6.802, "b": 6.856, "c": 18.478, "alpha": 88.43, "beta": 86.07, "gamma": 88.3}, "sites": [["Gd", "1a", 0, 0, 0], ["Gd", "1a", 0.0279, 0.3352, 0.3215], ["Gd", "1a", 0.1234, 0.2576, 0.82], ["Gd", "1a", 0.3012, 0.7467, 0.5108], ["Gd", "1a", 0.4003, 0.3526, 0.6492], ["Gd", "1a", 0.4252, 0.4374, 0.1737], ["Gd", "1a", 0.5026, 0.0146, 0.3043], ["Gd", "1a", 0.7007, 0.5254, 0.0014], ["Gd", "1a", 0.8077, 0.4798, 0.498], ["Gd", "1a", 0.8227, 0.7858, 0.8211], ["Gd", "1a", 0.9035, 0.0914, 0.6496], ["Gd", "1a", 0.9176, 0.6962, 0.1696], ["Ge", "1a", 0.0222, 0.8426, 0.3565], ["Ge", "1a", 0.2058, 0.4997, 0.9945], ["Ge", "1a", 0.2726, 0.7465, 0.8515], ["Ge", "1a", 0.2874, 0.2404, 0.4919], ["Ge", "1a", 0.3976, 0.8857, 0.699], ["Ge", "1a", 0.4238, 0.899, 0.121], ["Ge", "1a", 0.5408, 0.5456, 0.3321], ["Ge", "1a", 0.5506, 0.0376, 0.9693], ["Ge", "1a", 0.6179, 0.2854, 0.8274], ["Ge", "1a", 0.7014, 0.984, 0.4698], ["Ge", "1a", 0.8944, 0.2271, 0.1683], ["Ge", "1a", 0.93, 0.555, 0.6562], ["O", "1a", 0.0062, 0.6707, 0.2906], ["O", "1a", 0.0142, 0.6579, 0.0283], ["O", "1a", 0.0472, 0.5868, 0.5706], ["O", "1a", 0.0267, 0.7622, 0.446], ["O", "1a", 0.0654, 0.3698, 0.6999], ["O", "1a", 0.0866, 0.313, 0.9545], ["O", "1a", 0.1021, 0.595, 0.8197], ["O", "1a", 0.1061, 0.338, 0.4399], ["O", "1a", 0.0875, 0.3796, 0.1907], ["O", "1a", 0.1087, 0.9389, 0.88], ["O", "1a", 0.1699, 0.0299, 0.322], ["O", "1a", 0.1815, 0.017, 0.7271], ["O", "1a", 0.21, 0.1032, 0.5705], ["O", "1a", 0.2567, 0.7288, 0.1549], ["O", "1a", 0.3475, 0.9836, 0.0307], ["O", "1a", 0.3652, 0.6336, 0.9298], ["O", "1a", 0.3614, 0.6921, 0.6446], ["O", "1a", 0.3923, 0.3588, 0.3009], ["O", "1a", 0.4111, 0.7256, 0.381], ["O", "1a", 0.3907, 0.4289, 0.05], ["O", "1a", 0.4333, 0.3574, 0.7719], ["O", "1a", 0.4356, 0.4258, 0.5216], ["O", "1a", 0.4571, 0.1515, 0.8916], ["O", "1a", 0.4753, 0.8028, 0.7902], ["O", "1a", 0.454, 0.0886, 0.1786], ["O", "1a", 0.4528, 0.0725, 0.4443], ["O", "1a", 0.5666, 0.0553, 0.6652], ["O", "1a", 0.6101, 0.6726, 0.2482], ["O", "1a", 0.6373, 0.7679, 0.5137], ["O", "1a", 0.6419, 0.7704, 0.0934], ["O", "1a", 0.7201, 0.1893, 1.0016], ["O", "1a", 0.7315, 0.4396, 0.3803], ["O", "1a", 0.7143, 0.8452, 0.9411], ["O", "1a", 0.7347, 0.4093, 0.6327], ["O", "1a", 0.7359, 0.4723, 0.8676], ["O", "1a", 0.7564, 0.4102, 0.1238], ["O", "1a", 0.7874, 0.1762, 0.2544], ["O", "1a", 0.7849, 0.9775, 0.3761], ["O", "1a", 0.8032, 0.1419, 0.526], ["O", "1a", 0.8082, 0.1264, 0.7936], ["O", "1a", 0.8567, 0.769, 0.6984], ["O", "1a", 0.971, 0.0194, 0.1221]], "relaxed_in": "r²SCAN", "starting_structure": "a measured one from the Crystallography Open Database"}, "ground_state": {"method": "r²SCAN", "program": "dft", "energy_above_hull_meV_per_atom": 8, "band_gap_eV": 4.07, "magnetic_order": "ferrimagnetic", "kind_of_order_is_decided_in_this_method": false}, "notes_on_the_results": {"notes": ["Both edges belong to the spin of the negative moments.", "The valence bands are as high at the zone-boundary point k = (0.5, 0.5, 0), to within 0.01 eV.", "The remaining notes are on the crystal's structure and ground state.", "The crystal lies 8 meV per atom above another structure of this formula, one from OQMD in space group P4_12_12.", "The magnetic order is undecided, since the lowest states are too close to rank with confidence. Its opposed Gd moments are equal, as in an antiferromagnet, and it counts as ferrimagnetic only because no symmetry relates their sites."], "on_the_method": {"known_error": "In our tests on crystals other than halides to which it gave 4 to 6 eV, HSE06 missed 14 measured band gaps by 0.4 eV on average, nearly always too narrow, and 28 edges of absorption by as much, either way."}}, "run_times": {"this_property": ["HSE06 single point with band energies (66 atoms, 9 k-points, bands at 3 k-points, spin-polarised): 3.5 min on 32 vCPUs (AMD EPYC)."]}}